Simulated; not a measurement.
{"formula": "Mn5P4", "space_group": "I4/m", "property": "magnetic moments under pressure", "method": {"name": "r²SCAN, from cells of slightly less and more volume with the shape and atoms relaxed, at 0 K", "program": "dft", "known_error": "In our tests of r²SCAN on three strongly magnetic metals, the net moment's fall with pressure was within 12% of the measured one in two of them, but three times too small in YFe₂, and in 29 crystals whose d ln m/d ln V was 1 or more, another meta-GGA found no magnetic order in half, and typically differed by a factor of two in the rest."}, "notes": ["r²SCAN can give V, Cr or Mn moments that are too large, or that the real metal lacks, and may then make it far too soft. In one test, on ten metals in which a third or more of the atoms were of those elements and had at least 1 μB, three bulk moduli were 24 to 43% below the measured ones, and the rest within 18%.", "The remaining notes are on the crystal's structure and ground state.", "r²SCAN can give a metal moments that are too large, or that the real one lacks, and can choose the wrong order.", "r²SCAN's large moments on Mn made several metals' volumes over 5% too large in our tests."], "values": {"log_moment_slope_with_log_volume": 1.08, "hydrostatic_bulk_modulus_GPa": 43.3}, "structure": {"cell": {"a": 8.931, "c": 3.432}, "sites": [["Mn", "2a", 0, 0, 0], ["Mn", "8h", 0.2937, 0.3783, 0], ["P", "8h", 0.0603, 0.2583, 0]], "relaxed_in": "r²SCAN", "starting_structure": "a calculated one from the Alexandria database"}, "ground_state": {"method": "r²SCAN", "program": "dft", "energy_above_hull_meV_per_atom": 52, "magnetic_order": "antiferromagnetic"}, "notes_on_the_results": {"notes": ["With 2% less and more volume (steps of 0.02 in ln V), and the shape and atoms relaxed, in the same magnetic order, the pressure changes by +0.89 and −0.84 GPa, which is a bulk modulus of 43.3 GPa. Each 1% of volume changes a by 0.36% and c by 0.29%.", "The integral of the spin density's size, which is 1.98 μB per atom, changes by −2.23% when squeezed and by +2.11% when stretched, so d ln m/d ln V is 1.08."]}, "run_times": {"this_property": ["r²SCAN relaxation in a fixed cell, 5 runs (18 atoms, 324 k-points, spin-polarised): from 23 s (1 step) to 51 s (4 steps) on 16 vCPUs (Intel Xeon), summing to 2.6 min."]}}